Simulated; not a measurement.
{"formula": "ZnHfN2", "space_group": "I-42d", "property": "band gap under pressure", "method": {"name": "r²SCAN, from cells of slightly less and more volume with the shape and atoms relaxed, at 0 K", "program": "dft", "known_error": "In our tests of r²SCAN on nine mostly stiff crystals without moments, the gap's dE/d ln V was on average 1.0 eV from the measured one and its dE/dP 7 meV per GPa, though a soft crystal's error per GPa can be many times that."}, "notes": ["The slopes leave out spin–orbit coupling, which can change them.", "The remaining notes are on the crystal's structure and ground state.", "The gap in r²SCAN is typically 20 to 30% too narrow, by our tests."], "values": {"gap_slope_with_pressure_meV_per_GPa": -8.6, "gap_slope_with_log_volume_eV": 1.32, "least_direct_gap_slope_with_log_volume_eV": 1.22, "hydrostatic_bulk_modulus_GPa": 154}, "structure": {"cell": {"a": 4.701, "c": 9.727}, "sites": [["Zn", "4a", 0, 0, 0], ["Hf", "4b", 0, 0, 0.5], ["N", "8d", 0.2535, 0.25, 0.125]], "relaxed_in": "r²SCAN", "starting_structure": "a calculated one from the Alexandria database"}, "ground_state": {"method": "r²SCAN", "program": "dft", "energy_above_hull_meV_per_atom": 86, "band_gap_eV": 2.55, "band_gap_with_spin_orbit_eV": 2.51, "magnetic_order": "none"}, "notes_on_the_results": {"notes": ["With 2% less and more volume (steps of 0.02 in ln V), and the shape and atoms relaxed, the pressure changes by +3.20 and −2.94 GPa, which is a bulk modulus of 154 GPa. Each 1% of volume changes a by 0.40% and c by 0.20%.", "The r²SCAN gap changes by −27 meV when squeezed and by +26 meV when stretched, so dE/d ln V is 1.32 eV and dE/dP is −8.6 meV per GPa.", "The least direct gap changes by −25 meV when squeezed and by +24 meV when stretched, so its dE/d ln V is 1.22 eV and its dE/dP is −8.0 meV per GPa.", "The remaining notes are on the crystal's structure and ground state.", "The crystal lies 86 meV per atom above another structure of this formula, one from the Materials Project in space group P3m1."]}, "run_times": {"this_property": ["r²SCAN relaxation in a fixed cell, 5 runs (8 atoms, 400 k-points): from 13 s (1 step) to 23 s (3 steps) on 4 vCPUs (AMD EPYC), summing to 88 s.", "r²SCAN single point with band energies, 3 runs (8 atoms): from 8 s (75 k-points, bands at 40 k-points) to 9 s (5×5×5 k-mesh, bands at 40 k-points) on 4 vCPUs (AMD EPYC), summing to 25 s.", "Together these used 7.5 vCPU-minutes."]}}